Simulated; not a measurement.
{"formula": "NiAuF6", "space_group": "R-3", "property": "band gap", "method": {"name": "HSE06, without phonons or spin–orbit coupling, but for the values that name the coupling", "program": "dft", "known_error": "In our tests on 44 magnetic insulators of 3d metals, HSE06 missed the measured gap, mostly an edge of absorption, by 0.7 eV on average, and was usually too wide."}, "notes": ["The least direct gap is taken within one spin.", "HSE06's band edges were sought on its k-mesh, at points where the ground state's bands lie at or near their edges, and where its own levels pointed to a narrower gap. So a place that symmetry doesn't fix is usually taken from those bands, and is only rough.", "That is with the moments along c, and is only an estimate, since a magnet's band edges may be other states in the two methods.", "Coordinates of k are in the reciprocal axes of the conventional cell.", "The remaining notes are on the crystal's structure and ground state.", "r²SCAN+U can choose the wrong magnetic order, or give one to a crystal that really has none."], "caution": "The crystal's structure or ground state is in some doubt; see the notes after the results.", "values": {"band_gap_eV": 1.94, "gap_type": "between opposite spins", "valence_top_at": "Γ", "conduction_bottom_at": "near k = (0.14, 0.21, 0.88)", "least_direct_gap_eV": 2.21, "least_direct_gap_at": "zone-boundary point k = (0, 0.5, 1)", "band_gap_with_spin_orbit_eV": 1.92, "sizes_of_the_largest_moments_within_atomic_spheres_μB": {"Ni": 1.69, "Au": 0.39, "F": 0.16}}, "structure": {"cell": {"a": 4.987, "c": 13.967}, "sites": [["Ni", "3a", 0, 0, 0], ["Au", "3b", 0, 0, 0.5], ["F", "18f", 0.0029, 0.3497, 0.7488]], "relaxed_in": "r²SCAN+U (U = 2.4 eV on Ni)", "starting_structure": "a calculated one, made by putting other elements into a structure from the Materials Project or the Crystallography Open Database and relaxing it with the learned potential PET-OMat"}, "ground_state": {"method": "r²SCAN+U", "program": "dft", "energy_above_hull_meV_per_atom": 48, "band_gap_eV": 0.83, "band_gap_with_spin_orbit_eV": 0.81, "magnetic_order": "ferrimagnetic"}, "notes_on_the_results": {"notes": ["The valence top is in the minority spin, and the conduction bottom in the other.", "The gap with spin–orbit coupling is HSE06's, less the 0.02 eV that the coupling takes from the gap in r²SCAN+U on this structure.", "The remaining notes are on the crystal's structure and ground state.", "A distortion to a lower symmetry strains the crystal by up to 2.9% and shifts atoms by up to 0.08 Å, which is averaged out in the structure that is given."]}, "run_times": {"this_property": ["HSE06 single point with band energies (8 atoms, 80 k-points, bands at 5 k-points, spin-polarised): 26 s on 16 vCPUs (AMD EPYC)."]}}